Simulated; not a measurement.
{"formula": "ZrSe2", "space_group": "P-3m1", "property": "dielectric response", "method": {"name": "r²SCAN perturbation theory for the field, and r²SCAN+rVV10 finite displacements for the vibrations, at 0 K", "program": "dft", "known_error": "In our tests against measurements, in r²SCAN, electronic permittivities over 5, in transition metals' compounds, were typically 16% too high (12 crystals), and static ones over 40 were from 6 to 130% too high, the largest worst (8, mostly measured at room temperature)."}, "notes": ["In our tests on crystals that have gaps under 1.5 eV and no Pb or Bi, the electronic permittivity was up to 40% off.", "The indices and the reflectance, at normal incidence, hold well below the gap and above the vibrations, and the polarisability is by Clausius and Mossotti's relation. A single permittivity is a mean over directions, and the single index and the reflectance follow from the mean electronic permittivity. The principal indices are listed lowest first, and the birefringence is their spread.", "Tensors have x along a and y in the plane of a and b, and a Born tensor is that of the atom at its site's listed position, with a row for each direction of the field.", "The listed frequencies are harmonic, at Γ and transverse, with each degenerate set given once. Stability away from Γ wasn't calculated."], "caution": "The crystal's structure or ground state is in some doubt; see the notes after the results.", "values": {"static_permittivity": 40.1, "electronic_permittivity": 10.6, "ionic_permittivity": 29.5, "refractive_index": 3.26, "principal_refractive_indices": [2.551, 3.563, 3.563], "birefringence": 1.012, "reflectance_below_the_gap": 0.282, "electronic_polarisability_Å3_per_formula_unit": 14.0, "static_permittivity_tensor": [[56.6, 0, 0], [0, 56.6, 0], [0, 0, 7.16]], "electronic_permittivity_tensor": [[12.7, 0, 0], [0, 12.7, 0], [0, 0, 6.51]], "born_charges_e": [{"site": "Zr", "mean": 5.39, "tensor": [[7.12, 0, 0], [0, 7.12, 0], [0, 0, 1.94]]}, {"site": "Se", "mean": -2.7, "tensor": [[-3.56, 0, 0], [0, -3.56, 0], [0, 0, -0.97]]}], "infrared_active_frequencies_cm-1": [113, 251], "permittivity_that_each_adds": [29.3, 0.22], "other_optical_frequencies_cm-1": [149, 195], "highest_polar_longitudinal_frequency_cm-1": 264}, "structure": {"cell": {"a": 3.788, "c": 6.183}, "sites": [["Zr", "1a", 0, 0, 0], ["Se", "2d", "1/3", "2/3", 0.2537]], "relaxed_in": "r²SCAN+rVV10", "starting_structure": "a calculated one from the Materials Project"}, "ground_state": {"method": "r²SCAN+rVV10", "program": "dft", "energy_above_hull_meV_per_atom": 0, "magnetic_order": "none"}, "notes_on_the_results": {"notes": ["Of the 29.5 that the ions add to the mean permittivity, 29.3 comes from the vibration at 113 cm⁻¹ (kinetic energy 63% Zr and 37% Se). The polar vibrations' mean frequency, weighted by what each adds and taken over inverse squares, is 113 cm⁻¹.", "The lowest optical vibration's kinetic energy is 63% Zr and 37% Se, and the highest one's 63% Zr and 37% Se.", "The structure's symmetry forbids piezoelectricity.", "The remaining notes are on the crystal's structure and ground state.", "At its size, the gap in r²SCAN+rVV10 is typically 20 to 40% too narrow, by our tests, and can be under half the real one."]}, "run_times": {"this_property": ["r²SCAN+rVV10 finite-difference Γ-point phonons with their ground state (3 atoms, 320 k-points): 16 s on 16 vCPUs (AMD EPYC).", "r²SCAN DFPT permittivity and Born charges with their ground state (3 atoms, 320 k-points, 1,568-point k-mesh for the field's response in a reduced basis): 4.8 min on 4 vCPUs (Intel Xeon).", "Together these used 23 vCPU-minutes."]}}